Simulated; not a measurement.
{"formula": "Cs3YSb2", "space_group": "Ibam", "property": "spin–orbit splittings at the band edges", "method": {"name": "r²SCAN with spin–orbit coupling", "program": "dft", "known_error": "In our tests on 11 semiconductors with no atom heavier than tellurium, r²SCAN's split-off energies were typically 5% under the measured ones (in Carrier and Wei, arXiv:cond-mat/0403409), while its gaps are usually too narrow, and its spin splittings have had only one test against measurement (Sakano et al., arXiv:1205.3005)."}, "notes": ["The bands, and so the gap, were made self-consistent with spin–orbit coupling, with no atom moved.", "The crystal has an inversion, which with time reversal keeps every level twofold, so no band's spins are split.", "The remaining notes are on the crystal's structure and ground state.", "Without spin–orbit coupling, a narrow gap in r²SCAN+rVV10 of a compound of Sb, Te, Hg or Tl can be too wide as well as too narrow."], "values": {"r²SCAN_gap_without_the_coupling_eV": 1.21, "r²SCAN_gap_with_the_coupling_eV": 1.18, "valence_top_at": "Γ", "conduction_bottom_at": "Γ", "valence_spin_splitting_meV": 0, "valence_spin_splitting_coefficient_α_eV_Å": 0, "conduction_spin_splitting_meV": 0, "conduction_spin_splitting_coefficient_α_eV_Å": 0}, "structure": {"cell": {"a": 8.988, "b": 16.967, "c": 7.76}, "sites": [["Cs", "4a", 0, 0, 0.25], ["Cs", "8j", 0.2299, 0.3186, 0], ["Y", "4b", 0.5, 0, 0.25], ["Sb", "8j", 0.1851, 0.5971, 0]], "relaxed_in": "r²SCAN+rVV10", "starting_structure": "a guess, made by putting other elements into another crystal's structure, and relaxing or resizing it with learned potentials"}, "ground_state": {"method": "r²SCAN+rVV10", "program": "dft", "energy_above_hull_meV_per_atom": 20, "magnetic_order": "none"}, "notes_on_the_results": {"notes": ["Without the coupling, neither edge is a threefold level that lies clear of the other bands, so no split-off energy is given."]}, "run_times": {"this_property": ["r²SCAN single point, 2 runs (12 atoms): 20 s (16 k-points) and 31 s (75 k-points) on 4 vCPUs (Intel Xeon).", "r²SCAN single point with band energies (12 atoms, 16 k-points, bands at 32 k-points): 9 s on 16 vCPUs (AMD EPYC).", "r²SCAN single point with band energies (12 atoms, 16 k-points, bands at 4 k-points): 17 s on 4 vCPUs (Intel Xeon).", "r²SCAN+SOC single point with band energies (12 atoms, 16 k-points, with a search for the band edges over many further k-points): 21 s on 16 vCPUs (AMD EPYC).", "Together these used 13 vCPU-minutes."]}}